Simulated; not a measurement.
{"formula": "LaAu2Ge2", "space_group": "I4/mmm", "property": "relaxed structure and ground state", "method": {"name": "vdW-DF3-opt2", "program": "VASP 6.6.1", "in_general": "The crystal is relaxed with density functional theory in VASP, a plane-wave PAW code, using vdW-DF3-opt2, a nonlocal van der Waals functional, with spin. DFT starts from a learned potential's guess (PET-MAD or PET-OMat) where that lies near the starting structure, and from the starting structure too where the guess goes far. A few collinear magnetic orders are tried wherever a moment survives, and the relaxation keeps the starting symmetry unless such an order lowers it. All this is at 0 K, for perfectly ordered crystals, without zero-point energy, spin–orbit coupling or a Hubbard U. VASP gives the energies, forces and stresses, and our own optimiser moves the atoms and the cell, with the stress corrected for the finite cutoff."}, "values": {"volume_Å3_per_atom": 20.92, "density_g_per_cm3": 10.77, "formation_energy_eV_per_atom": -0.622, "band_gap_eV": 0.0, "magnetic_order": "none"}, "structure": {"cell": {"a": 4.472, "c": 10.459}, "sites": [["La", "2a", 0, 0, 0], ["Au", "4d", 0, 0.5, 0.25], ["Ge", "4e", 0, 0, 0.382]], "relaxed_in": "vdW-DF3-opt2", "starting_structure": "a calculated one from the Alexandria database", "before_relaxation": {"space_group": "I4/mmm", "cell": {"a": 4.516, "c": 10.514}, "sites": [["La", "2a", 0, 0, 0], ["Au", "4d", 0, 0.5, 0.25], ["Ge", "4e", 0, 0, 0.3815]]}}, "notes_on_the_results": {"notes": ["Relaxed LaAu₂Ge₂: space group I4/mmm, 5 atoms in the primitive cell, 20.92 Å³ per atom, 10.77 g/cm³", "Neighbours: La has 8 Ge at 3.39 Å and 8 Au at 3.44 Å [2 more Ge at 4.00 Å]. Au has 4 Ge at 2.63 Å, 4 Au at 3.16 Å and 4 La at 3.44 Å. Ge has 1 Ge at 2.47 Å, 4 Au at 2.63 Å and 4 La at 3.39 Å [1 more La at 4.00 Å].", "Formation energy: −0.622 eV per atom, from double hcp La (space group P6_3/mmc), fcc Au (space group Fm-3m) and Ge (space group Fd-3m).", "Magnetism: no moments. No lower state came from starting with parallel spins.", "Band gap (vdW-DF3-opt2): none, so it is a metal. The density of states at the Fermi level, averaged over about 0.1 eV, is 0.31 per eV per atom."]}, "run_times": {"this_calculation": ["The learned potential PET-MAD, first guess at the structure, which DFT may not use (5 atoms): 12 s on 4 vCPUs (Intel Xeon).", "VASP, vdW-DF3-opt2 single point, 4 runs (5 atoms): from 38 s (243 k-points, light settings) to 63 s (512 k-points) on 16 vCPUs, summing to 3.2 min.", "The learned potential PET-OMat, finite-difference Hessian to precondition DFT's relaxation, 2 runs (5 atoms): 10 to 12 s each on 4 vCPUs (Intel Xeon).", "VASP, vdW-DF3-opt2 relaxation, 2 runs (5 atoms): 2.5 min (200 k-points, 4 steps) and 5.3 min (512 k-points, 3 steps) on 16 vCPUs (AMD EPYC).", "VASP, vdW-DF3-opt2 single point with band energies (5 atoms, 512 k-points, bands at 128 k-points): 2.0 min on 16 vCPUs (AMD EPYC).", "Together these used 3.5 vCPU-hours."]}}